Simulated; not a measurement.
{"series": "added Br (3/2 for each (1×1) cell), on bare B2 (110) faces of the class: metal", "what_changes": "the material, and with it the slab's cell and thickness", "about": "These values are gathered from the members' own records, and the series may have further members that aren't given here. A pair of members is compared in the methods that have both. The methods disagree on it if two put it in opposite orders, each by more than any stated margin, and it's otherwise too close to tell if one is within that margin. Signs are counted likewise. A percentage is null where the mean size is within the margin. Agreement between methods doesn't show that they're right.", "quantities": [{"quantity": "the mean energy of 1/2 Br₂(g) → Br(surface), in eV", "methods_and_checks": ["r²SCAN+rVV10, on the lowest structures that a search on learned potentials and DFT's relaxations found. A mean or a change counts from the starting surface. RPBE and rev-vdW-DF2 are single points on the r²SCAN+rVV10 structures and lattice, and of those only rev-vdW-DF2 has dispersion. The cell keeps the untreated lattice, so a modified layer can be strained. Energies have no zero-point, thermal or spin–orbit terms, and none is a barrier. Against measurements, r²SCAN+rVV10 overbound atoms on metals by a mean 12% of their bonds (28% for halogens), where RPBE erred by 5%, and its shifts of levels were off by 38%. Both missed our marks."], "members": [{"member": "bare NiAl(110), at 13.0 per nm²", "note": "Back bonds broken in the cell: 14. Added atoms that lie beneath a neighbour: 5. Atoms other than H, N, O, S and halogens that lie over 1.2 Å from the starting places that they best match: 2 Al (up to 6.3 Å; 2 lifted by over 1.5 Å, and at most 5.9) and 1 Ni (up to 2.4 Å). New bonds among the surface's own atoms: 3 Ni–Ni.", "r²SCAN+rVV10": -1.68, "RPBE": -1.14, "rev-vdW-DF2": -1.51}, {"member": "bare RuAl(110), at 12.0 per nm²", "note": "Back bonds broken in the cell: 6. Added atoms that lie beneath a neighbour: 1. Atoms other than H, N, O, S and halogens that lie over 1.2 Å from the starting places that they best match: 1 Al (up to 5.2 Å; 1 lifted by over 1.5 Å, and at most 4.8). Its own record lists a doubt.", "r²SCAN+rVV10": -1.81, "RPBE": -1.12, "rev-vdW-DF2": -1.6}], "agreement": {"margin": 0.03, "all methods": {"on_each_member's_sign": {"agree": 2, "disagree": 0}, "on_each_pair's_order": {"agree": 0, "disagree": 0, "too_close_to_tell": 1}}, "RPBE against r²SCAN+rVV10": {"on_each_member's_sign": {"agree": 2, "disagree": 0}, "on_each_pair's_order": {"agree": 0, "disagree": 0, "too_close_to_tell": 1}, "mean_difference": 0.615, "mean_absolute_difference_as_percent_of_the_mean_size": 35.2, "mean_absolute_difference_in_changes_between_members_as_percent_of_their_mean_size": 115.4}, "rev-vdW-DF2 against r²SCAN+rVV10": {"on_each_member's_sign": {"agree": 2, "disagree": 0}, "on_each_pair's_order": {"agree": 1, "disagree": 0}, "mean_difference": 0.19, "mean_absolute_difference_as_percent_of_the_mean_size": 10.9, "mean_absolute_difference_in_changes_between_members_as_percent_of_their_mean_size": 30.8}}}, {"quantity": "the change of the work function, in eV", "methods_and_checks": ["r²SCAN+rVV10, on the lowest structures that a search on learned potentials and DFT's relaxations found. A mean or a change counts from the starting surface. RPBE and rev-vdW-DF2 are single points on the r²SCAN+rVV10 structures and lattice, and of those only rev-vdW-DF2 has dispersion. The cell keeps the untreated lattice, so a modified layer can be strained. Energies have no zero-point, thermal or spin–orbit terms, and none is a barrier. Against measurements, r²SCAN+rVV10 overbound atoms on metals by a mean 12% of their bonds (28% for halogens), where RPBE erred by 5%, and its shifts of levels were off by 38%. Both missed our marks. A rebuilt layer's shift of levels depends on the structure that its search ended in, which all the methods share. In 76 such layers a second search moved it by a mean 22% (0.24 eV) in r²SCAN+rVV10, and by up to 2 eV, with a change of sign. It moved 78 plain overlayers' shifts by a mean 4%, and seven of those by 0.05 to 0.5 eV."], "members": [{"member": "bare NiAl(110), at 13.0 per nm²", "r²SCAN+rVV10": 1.34, "RPBE": 1.33, "rev-vdW-DF2": 1.3}, {"member": "bare RuAl(110), at 12.0 per nm²", "note": "Its own record lists a doubt.", "r²SCAN+rVV10": 1.58, "RPBE": 1.49, "rev-vdW-DF2": 1.39}], "agreement": {"margin": 0.03, "all methods": {"on_each_member's_sign": {"agree": 2, "disagree": 0}, "on_each_pair's_order": {"agree": 1, "disagree": 0}}, "RPBE against r²SCAN+rVV10": {"on_each_member's_sign": {"agree": 2, "disagree": 0}, "on_each_pair's_order": {"agree": 1, "disagree": 0}, "mean_difference": -0.05, "mean_absolute_difference_as_percent_of_the_mean_size": 3.4, "mean_absolute_difference_in_changes_between_members_as_percent_of_their_mean_size": 33.3}, "rev-vdW-DF2 against r²SCAN+rVV10": {"on_each_member's_sign": {"agree": 2, "disagree": 0}, "on_each_pair's_order": {"agree": 1, "disagree": 0}, "mean_difference": -0.115, "mean_absolute_difference_as_percent_of_the_mean_size": 7.9, "mean_absolute_difference_in_changes_between_members_as_percent_of_their_mean_size": 62.5}}}]}